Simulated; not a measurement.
{"formula": "LaAu2Ge2", "space_group": "P4/nmm", "property": "electric field gradients and quadrupole couplings", "method": {"name": "r²SCAN", "program": "dft", "known_error": "These runs use's own PAW data, which differ from the ground state's."}, "notes": ["The gradients are for atoms at rest. Vzz is the tensor's principal value of largest size. A coupling is the size of eQVzz/h, for the isotope's tabulated quadrupole moment Q (Stone, IAEA, INDC(NDS)-0833, 2021). A site's number counts its element's sites in the structure's order.", "Spin–orbit coupling is left out, which can move the gradients at and beside Au. In our tests it moved some heavy elements' by next to nothing, and Bi's in Bi₂Se₃ by over half."], "caution": "Some of these results are doubtful; see the notes after them.", "values": {"sites": {"La": {"Vzz_1e21_V_per_m2": 2.35, "asymmetry": 0.0, "isotope": "139La", "quadrupole_coupling_size_MHz": 11.7, "highest_NQR_line_MHz": 2.51}, "Au1": {"Vzz_1e21_V_per_m2": -12.9, "asymmetry": 0.0, "Vzz_axis": "along c", "isotope": "197Au", "quadrupole_coupling_size_MHz": 170, "highest_NQR_line_MHz": 85.1}, "Au2": {"Vzz_1e21_V_per_m2": -4.12, "asymmetry": 0.0, "Vzz_axis": "along c (towards a neighbouring Ge)", "isotope": "197Au", "quadrupole_coupling_size_MHz": 54.4, "highest_NQR_line_MHz": 27.2}, "Ge1": {"Vzz_1e21_V_per_m2": -7.86, "asymmetry": 0.0, "isotope": "73Ge", "quadrupole_coupling_size_MHz": 37.2, "highest_NQR_line_MHz": 6.21}, "Ge2": {"Vzz_1e21_V_per_m2": 0.57, "asymmetry": 0.0, "isotope": "73Ge", "quadrupole_coupling_size_MHz": 2.68, "highest_NQR_line_MHz": 0.447}}}, "structure": {"origin_choice": 2, "cell": {"a": 4.513, "c": 10.352}, "sites": [["La", "2c", 0.25, 0.25, 0.2497], ["Au", "2a", 0.75, 0.25, 0], ["Au", "2c", 0.25, 0.25, 0.6256], ["Ge", "2b", 0.75, 0.25, 0.5], ["Ge", "2c", 0.25, 0.25, 0.8679]], "relaxed_in": "r²SCAN", "starting_structure": "a calculated one from the Open Quantum Materials Database"}, "ground_state": {"method": "r²SCAN", "program": "dft", "energy_above_hull_meV_per_atom": 0, "magnetic_order": "none"}, "notes_on_the_results": {"notes": ["By Löwdin's projections in the DFT code, Au1's d orbitals hold 9.59 electrons, and dxy + dx²−y² − (dxz + dyz)/2 − dz² is +0.03, with z along the axis of Vzz; Au2's d orbitals hold 9.51 electrons, and dxy + dx²−y² − (dxz + dyz)/2 − dz² is +0.01, with z along the axis of Vzz. These counts move charge from anions to cations, so they compare only between sites with like neighbours, and to about 0.03 electron. A positive imbalance makes Vzz more positive, but uneven p orbitals, which aren't counted, often outweigh it.", "The gradient at Au1 and Au2 is less sure than the known error says. Those of linear gold(I) were 11 to 38% too small, and those of square-planar gold(III) up to 1.9 mm/s off, most of all where the measured one is near zero.", "At La, Ge1 and Ge2, a coarser mesh of k-points may change the gradient by up to a quarter, or by 0.04 × 10²¹ V/m² where it is small."]}, "run_times": {"this_property": ["r²SCAN single point with electric field gradients (10 atoms, 1,960 k-points): 94 s on 4 vCPUs (Intel Xeon).", "r²SCAN single point with electric field gradients on a coarser k-mesh as a check (10 atoms, 864 k-points): 40 s on 4 vCPUs (Intel Xeon).", "r²SCAN single point (10 atoms, 432 k-points): 31 s on 4 vCPUs (AMD EPYC).", "Together these used 11 vCPU-minutes."]}}